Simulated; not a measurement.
{"formula": "Mg2CdSe3", "space_group": "Cc", "property": "band gap", "method": {"name": "HSE06, without phonons or spin–orbit coupling, but for the values that name the coupling", "program": "dft", "known_error": "In our tests on 150 semiconductors to which it gave 1 to 4 eV, HSE06 missed the measured gap by 0.3 eV on average, and was up to about 1 eV too narrow in ionic ones."}, "notes": ["The change that spin–orbit coupling makes to the gap is from HSE06 made self-consistent with it.", "In our tests on 16 gaps under 4 eV, HSE06 with the coupling was 0.2 eV narrower than measured on average, and it can be 1 eV narrower in an ionic crystal."], "structure": {"cell": {"a": 7.326, "b": 12.69, "c": 7.331, "beta": 109.49}, "sites": [["Mg", "4a", 0, 0.0829, 0], ["Mg", "4a", 0.002, 0.2487, 0.5], ["Cd", "4a", 0.0019, 0.4151, 0.001], ["Se", "4a", 0.3708, 0.0875, 0.1184], ["Se", "4a", 0.3732, 0.2551, 0.6288], ["Se", "4a", 0.3851, 0.4168, 0.1291]], "relaxed_in": "r²SCAN+rVV10", "starting_structure": "a calculated one from the Alexandria database"}, "values": {"band_gap_eV": 2.89, "gap_type": "direct", "valence_top_at": "Γ", "conduction_bottom_at": "Γ", "least_direct_gap_eV": 2.89, "band_gap_with_spin_orbit_eV": 2.76, "least_direct_gap_with_spin_orbit_eV": 2.76}, "ground_state": {"method": "r²SCAN+rVV10", "program": "dft", "energy_above_hull_meV_per_atom": 17, "band_gap_eV": 2.45, "magnetic_order": "none"}, "run_times": {"this_property": ["HSE06 single point with band energies, 2 runs (12 atoms): 1.9 min (18 k-points, bands at 2 k-points) and 2.0 min (36 k-points, bands at 1 k-point) on 16 vCPUs (Intel Xeon).", "r²SCAN+SOC single point with band energies (12 atoms, 3×3×3 k-mesh, with a search for the band edges): 7.1 min on 16 vCPUs (Intel Xeon).", "HSE06+SOC single point (12 atoms, 18 k-points): 3.6 min on 16 vCPUs (AMD EPYC).", "r²SCAN single point, 2 runs (12 atoms): 21 s (36 k-points) and 48 s (5×5×5 k-mesh) on 4 vCPUs (Intel Xeon).", "r²SCAN single point with band energies (12 atoms, 36 k-points, bands at 78 k-points): 11 s on 16 vCPUs (AMD EPYC).", "r²SCAN single point with band energies (12 atoms, 36 k-points, bands at 13 k-points): 30 s on 4 vCPUs (Intel Xeon).", "Together these used 4.0 vCPU-hours."]}}